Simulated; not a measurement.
{"formula": "NbC", "space_group": "Fm-3m", "property": "the optical frequencies, with the atoms that move in each", "method": {"name": "lattice dynamics at Γ, starting from the crystal as relaxed in HSE06+D3", "program": "our DFT code", "run_in": "HSE06+D3", "as_run": ["Our DFT code calculated the vibrations at Γ from displacements in HSE06+D3, for the relaxed crystal. No second code here has checked a metal's vibrations in a hybrid."], "in_general": "The harmonic frequencies at the zone centre of the primitive cell are calculated in the ground state's own method and magnetic order, for a metal or an insulator. They leave out the longitudinal shift, anharmonicity and the rest of the zone, so they can't show that a crystal is stable. Against 15 or more crystals' measurements, r²SCAN's and HSE06's highest frequency was typically 2 or 3% off, more if soft. Our DFT code gives the force constants, or VASP the forces on displaced atoms, from which our own scripts take them. The scripts impose the crystal's symmetry and the acoustic sum rule, and find the modes."}, "notes": ["Our DFT code calculated the vibrations at Γ from displacements in HSE06+D3, for the relaxed crystal. No second code here has checked a metal's vibrations in a hybrid."], "values": {"lowest_optical_vibration_at_Γ_in_cm⁻¹": 580, "highest_vibration_at_Γ_without_the_longitudinal_shift_in_cm⁻¹": 580}, "structure": {"cell": {"a": 4.409}, "sites": [["Nb", "4a", 0, 0, 0], ["C", "4b", 0.5, 0.5, 0.5]], "relaxed_in": "HSE06+D3", "starting_structure": "a measured one from the Crystallography Open Database"}, "notes_on_the_results": {"notes": ["Optical vibrations at Γ in cm⁻¹: 580 (×3). Its kinetic energy is 89% C and 11% Nb.", "Each element's frequency in cm⁻¹, if one of its atoms moved in every primitive cell, all in step, with the other atoms held, as a root mean square over sites and directions: Nb 196 and C 546. That leaves out the forces between an atom and its own copies, the nearest 3.1 Å away, so an atom that moved alone could be far faster. The root mean square of all the frequencies at Γ, with the three acoustic ones as zero, is 410 cm⁻¹."]}, "run_times": {"this_calculation": ["Our DFT code, HSE06+D3 finite-difference Γ-point phonons with their ground state (2 atoms, 21×21×21 k-mesh): 98 s on 32 vCPUs (Intel Xeon).", "Our DFT code, r²SCAN+rVV10 single point with band energies (2 atoms, 2,000 k-points, bands at 298 k-points): 8 s on 4 vCPUs (Intel Xeon).", "Together these used 53 vCPU-minutes."]}}